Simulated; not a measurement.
{"formula": "SiO2", "space_group": "C222", "property": "orbital make-up of the electronic states", "method": {"name": "r²SCAN, with Löwdin's projections of the states", "program": "our DFT code", "known_error": "In our tests on 61 crystals, our DFT code and VASP agreed within 0.05 eV on a centre and 1 point on a share nine times in ten, but another choice of orbitals often changes a share by 10 to 60% of itself, and typically moves a centre by 0.1 eV, or by 0.3 for an early metal's d and 0.7 for a metal's p."}, "notes": ["Our DFT code projects the states on free atoms' orbitals, made orthogonal by Löwdin's method, and our own script averages over energy, so counts and shares are approximate.", "A shell's centre is the mean energy of the middle 80% of its filled states, over all its element's atoms, and its marks are the means around their 10% and 90% points. Its count includes its share of the bonds, so a formally empty shell has one too.", "What a shell has below the lowest energy that is counted, as in the 2s bands of N, O and F, is left out, so its count can be short.", "Energies are from the valence-band top, and states are counted down to −12 eV. A shell may have gaps between its marks, so its centre is a mean and needn't be a level. Weight in a distant band can pull a mark far out, and the centre too.", "The shares of the highest filled and the lowest empty state are means over any states that are degenerate with them. Those within 0.3 eV can differ, since a flatter band nearby can outweigh that state.", "The remaining notes are on the crystal's structure and ground state.", "The gap in r²SCAN is typically 20 to 30% too narrow, by our tests."], "caution": "Some of these results are doubtful; see the notes after them.", "structure": {"cell": {"a": 16.459, "b": 20.191, "c": 5.041}, "sites": [["Si", "8l", 0.0927, 0.1204, 0.5584], ["Si", "8l", 0.0922, 0.2782, 0.5646], ["Si", "8l", 0.1857, 0.0756, 0.0547], ["Si", "8l", 0.1883, 0.3113, 0.066], ["O", "4e", 0.2106, 0, 0], ["O", "4h", 0, 0.0998, 0.5], ["O", "4h", 0, 0.2988, 0.5], ["O", "4k", 0.25, 0.25, 0.0344], ["O", "8l", 0.1037, 0.1994, 0.5276], ["O", "8l", 0.1135, 0.3008, 0.8631], ["O", "8l", 0.1136, 0.0984, 0.8575], ["O", "8l", 0.1535, 0.0836, 0.3556], ["O", "8l", 0.1536, 0.3152, 0.3643], ["O", "8l", 0.2348, 0.3796, 0.0033]], "relaxed_in": "r²SCAN", "starting_structure": "a calculated one from the Materials Project"}, "values": {"filled_shells": {"Si 3p": {"electrons_per_atom": 0.9, "centre_eV": -4.45, "lower_mark_eV": -6.7, "upper_mark_eV": -1.7}, "O 2p": {"electrons_per_atom": 5.2, "centre_eV": -2.58, "lower_mark_eV": -6.6, "upper_mark_eV": -0.3}}, "shares_within_0.3_eV_of_the_valence_band_top_percent": {"O 2p": 98, "Si 3p": 1, "the rest": 1}, "shares_within_0.3_eV_of_the_conduction_band_bottom_percent": {"Si 3p": 7, "O 2p": 3, "the rest": 89}, "shares_of_the_highest_filled_state_percent": {"O 2p": 98, "the rest": 1}, "shares_of_the_lowest_empty_state_percent": {"O 2p": 2, "Si 3p": 1, "the rest": 97}}, "ground_state": {"method": "r²SCAN", "program": "our DFT code", "energy_above_hull_meV_per_atom": 13, "magnetic_order": "none"}, "notes_on_the_results": {"notes": ["The rest of the states lies in shells that aren't named, such as most elements' outer s, or in no orbital, as between the atoms. At the conduction-band bottom it is so large that the named shells are a poor description.", "The remaining notes are on the crystal's structure and ground state.", "The crystal lies 13 meV per atom above another structure of this formula, a measured one (COD 9005017) in space group P3_221."]}, "run_times": {"this_property": ["Our DFT code, r²SCAN single point with density of states (48 atoms, 45 k-points, 275-point k-mesh for the density of states): 3.0 min on 16 vCPUs (AMD EPYC)."]}}